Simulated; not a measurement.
{"formula": "AgSb(PO4)2", "space_group": "P-3", "property": "refractive index and optical absorption", "method": {"name": "r²SCAN by independent particles, moved to HSE06's gap, without excitons, local fields, phonons or spin–orbit coupling", "program": "dft", "known_error": "In our tests on 54 crystals with direct gaps over 1.2 eV, it missed the refractive index measured below the gap by 3% on average, while Abbe numbers were about a quarter too high, and absorption near the edge was often only half the measured."}, "notes": ["If p, d or f levels of Sb form a band edge, spin–orbit coupling mixes them, which can brighten a weak or forbidden transition, though not one that parity forbids.", "The remaining notes are on the crystal's structure and ground state.", "r²SCAN puts Cu's and Ag's filled d levels too high, so such a compound's gap is typically 0.8 to 1.5 eV too narrow, and can close.", "With spin–orbit coupling a gap in r²SCAN is usually too narrow, so it needn't be nearer the real one than the gap without."], "caution": "Some of these results are doubtful; see the notes after them.", "structure": {"cell": {"a": 4.737, "c": 7.79}, "sites": [["Ag", "1a", 0, 0, 0], ["Sb", "1b", 0, 0, 0.5], ["P", "2d", "1/3", "2/3", 0.2721], ["O", "2d", "1/3", "2/3", 0.0821], ["O", "6g", 0.0422, 0.3488, 0.348]], "relaxed_in": "r²SCAN", "starting_structure": "a calculated one from the Alexandria database"}, "values": {"refractive_index_at_long_wavelengths": 1.73, "electronic_permittivity": 3.0, "refractive_index_at_589_nm": 1.75, "refractive_index_at_589_nm_by_polarisation": {"across c": 1.73, "along c": 1.79}, "birefringence_at_long_wavelengths": 0.058, "birefringence_at_589_nm": 0.064, "abbe_number": 49, "onset_of_direct_absorption_at_1_per_μm_eV": 4.81, "onset_above_band_gap_eV": 0.66, "onset_of_direct_absorption_at_10_per_μm_eV": 5.21, "direct_absorption_at_589_nm_per_μm": 0, "efficiency_of_an_ideal_solar_cell_0.5_μm_thick_by_direct_absorption_percent": 0.0}, "ground_state": {"method": "r²SCAN", "program": "dft", "energy_above_hull_meV_per_atom": 28, "magnetic_order": "none"}, "notes_on_the_results": {"notes": ["Every transition is moved up by 1.33 eV, which makes the least direct gap 4.15 eV, as in HSE06. That is also its band gap.", "The transition across r²SCAN's least direct gap, at Γ, is forbidden or nearly so: its Kane energy 2|p|²/m is under 0.01 eV. The first transition at that point whose mean Kane energy is 1 eV or more lies 2.39 eV higher.", "Direct absorption that is under 1 per μm, but can still matter in a thick piece, begins at the least direct gap of 4.15 eV.", "The polarisations' onsets lie close together: their spread, from where one reaches 1 per μm to where all do, is 0.01 eV.", "Up to 11 eV, the mean ε₂, smoothed, has peaks of 0.81 at 5.3 eV, 1.9 at 7.3 eV, 1.7 at 8.0 eV and 2.0 at 9.5 eV.", "Spin–orbit coupling, which is left out, narrows the least direct gap by 0.13 eV, and may move the onsets by as much.", "The onsets share the error of HSE06's gap. In our tests on crystals other than halides to which it gave 4 to 6 eV, HSE06 missed 14 measured band gaps by 0.4 eV on average, nearly always too narrow, and 28 edges of absorption by as much, either way."]}, "run_times": {"this_property": ["HSE06 single point with band energies (12 atoms, 75 k-points, bands at 3 k-points): 15 s on 16 vCPUs (AMD EPYC).", "r²SCAN single point with independent-particle optics, 2 runs (12 atoms, 150 k-points): 12 s (1 k-point for the optics, 19 empty bands) and 8.2 min (35 empty bands) on 4 vCPUs (AMD EPYC).", "Together these used 38 vCPU-minutes."]}}